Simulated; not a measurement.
{"property": "formation energy and charge levels of a defect in a 2D semiconductor or insulator", "host": "monolayer WSe₂ (2H) under 4% biaxial tension", "formula": "WSe2", "defect": "N on a site of Se", "symbol": "N_Se", "series": ["Atoms on a site of Se, in monolayer WSe₂ under 4% biaxial tension, with what is put in changing", "N_Se in monolayer WSe₂, with the biaxial strain changing"], "method": "Plane-wave PAW DFT in our DFT code, on a free-standing monolayer that repeats only in its plane, with no symmetry and no vibrations. r²SCAN+rVV10 made 57 rough relaxations in a cell of 48 sites at one k-point, from different sites, remade bonds, random moves and net spins, and from the lowest neutral shapes among 120 relaxations in the learned potential PET-MAD and in another. r²SCAN+rVV10 relaxed the lowest few at each charge in the main cell of 108 sites at Γ, and HSE06, which has no dispersion here, relaxed the lowest few of those, and each charge's shape at the next. r²SCAN+rVV10 also tried HSE06's lowest. rev-vdW-DF2 relaxed only r²SCAN+rVV10's lowest, or failing that HSE06's. Each of these three functionals has its own lattice, which is strained and held. Forces were brought under 0.025 eV/Å. The charges from −2 to +2 were tried. The screened hybrid is a single point on HSE06's structure. It is r²SCAN with a share of exact exchange that follows the sheet's calculated screening, from 6% at short range to 100% at long range. Spin–orbit coupling is only in the values that name it, which are single points with any moment along the normal. Each listed charge's lowest state in the main cell was tested by our DFT code's search for lower electronic states. A charged cell is corrected to a lone defect by our own form of the dielectric-slab correction (after Komsa and others, Phys. Rev. X 4, 031044), with r²SCAN+rVV10's static polarisabilities and the far atoms' potentials.", "lab_check_and_known_error": "This kind missed its lab check for levels, sites and ionisation energies, and passed it for the type of doping. The levels were measured by tunnelling in Mo and W dichalcogenides on substrates, while these sheets are free, and are themselves uncertain by 0.1 to 0.35 eV. With spin–orbit shifts added, HSE06's one-electron levels missed 21 measured depths by 0.30 eV on average (14% of the gap, against a mark of 10%), mostly by being shallower, and ordered 87% of clearly different pairs rightly. Its charge transition levels missed 12 by 0.29 eV (15%), the screened hybrid's by 0.27 (14%), and both ordered only 55% rightly. HSE06 had the measured type of doping in 24 of 26 cases, and the site, shape or spin in 10 of 14, some of them measured on thicker crystals, and two hosts' ionisation energies missed by 3% on average. Before doubtful measurements were set aside those were 25 of 29, 10 of 15 and, for three hosts, 6%. No formation energy was checked against a measurement. In r²SCAN+rVV10, and mostly in Mo and W dichalcogenides, a cell about twice as large moved formation energies and levels by 0.02 eV on average (under 1% of the mean energy or gap), though a shallow carrier's can move by 0.2. In that functional VASP repeated 49 formation energies to 0.02 eV on average (0.7% of their mean size), and 99 levels to under 0.01 eV (0.3% of the gap). In 59 cases from across this kind, a search with three times the starts found an HSE06 state that was over 0.1 eV lower (4% of a typical gap) at 10 of 195 charges, by up to 0.85 eV, though at none in a Mo or W dichalcogenide.", "definitions": "A defect counts as named while its guests stay near their sites and no other atom leaves its own by most of a bond. Other defects of the same atoms, such as swaps, weren't searched in full. Charge transition levels are thermodynamic, between the lowest shapes and spins found at each charge, and include the weakly screened energy of charging a sheet in vacuum. Of the band gaps, only the screened hybrid's and G₀W₀'s have that energy too, so a level just beyond another method's edge (a negative depth) can be inside a free sheet's gap. The screened hybrid's depths can be a few tenths of an eV too large, as its gap is mostly wider than G₀W₀'s and lacks spin–orbit coupling. A substrate or a dielectric would narrow the gap, and make donors and acceptors shallower. A carrier spreads over the cell if its mean weight on the outer half of the atoms is over 60% of that on all. A charge that is only such a carrier isn't counted, and a method that doesn't hold a charge has no value for its levels. A defect that is positive at mid-gap acts as a donor, and one that is negative as an acceptor, while a neutral one may still be a deep trap. There two charges are given where a level lies within 0.1 eV, and a neutral defect's spread carrier counts as given up. The screening length is 2π times the in-plane polarisability. One-electron levels are Kohn–Sham eigenvalues above that method's valence band, aligned by the far atoms with no charge correction. They're among the ten bands on either side of the last filled one, less those that spread over the cell. Without spin or spin–orbit coupling each holds two electrons. HSE06's solid reservoirs have r²SCAN+rVV10's cells, which are scaled to its own minimum unless they hold layers, chains or molecules. In a limit that is rich in one of the host's elements, the monolayer sets the other's, and no further compound is considered. A method in which the monolayer is unstable against its elements has no such limits. Heights count from the bent sheet, and nearest atoms are in Å from the defect's middle, with z along the normal. Moments are Hirshfeld's. A small v is a vacancy.", "notes": ["At the charge +2, r²SCAN+rVV10 didn't hold a further hole at the defect.", "At the charge -2, r²SCAN+rVV10 didn't hold a further electron at the defect.", "In HSE06 the charge +1 is stable over less than 0.15 eV, which is within the method's error."], "host_values": {"lattice_constants_Å": {"HSE06": [3.419], "r²SCAN+rVV10": [3.431], "rev-vdW-DF2": [3.437]}, "bonds_in_HSE06_Å": {"W–Se": [2.55]}, "band_gap_eV": {"HSE06": 1.49, "screened hybrid": 1.95, "r²SCAN+rVV10": 1.12, "rev-vdW-DF2": 1.09, "r²SCAN+rVV10 with spin–orbit coupling": 0.96}, "valence_band_from_the_vacuum_eV": {"HSE06": -5.59, "screened hybrid": -5.85, "r²SCAN+rVV10": -5.4, "rev-vdW-DF2": -5.42, "r²SCAN+rVV10 with spin–orbit coupling": -5.26}, "static_screening_length_in_r²SCAN+rVV10_Å": 47.7, "formation_energy_eV_per_formula_unit": {"HSE06": -1.8, "r²SCAN+rVV10": -1.48, "rev-vdW-DF2": -1.35}}, "formation_energy_when_neutral_eV": {"from N₂ gas and solid Se (P3_121)": {"HSE06": 1.99, "r²SCAN+rVV10": 1.53, "rev-vdW-DF2": 1.37}, "on the two limits": "They are lower bounds, since a guest's own compounds with the host's elements may form first, which can raise them by several eV.", "W-rich, with N from N₂ gas": {"HSE06": 1.09, "r²SCAN+rVV10": 0.79, "rev-vdW-DF2": 0.69}, "Se-rich, with N from N₂ gas": {"HSE06": 1.99, "r²SCAN+rVV10": 1.53, "rev-vdW-DF2": 1.37}}, "charge_with_the_Fermi_level_at_mid_gap": {"HSE06": "0", "screened hybrid": "0", "r²SCAN+rVV10": "0", "rev-vdW-DF2": "0"}, "charges_stable_within_the_gap": {"HSE06": [1, 0, -1], "screened hybrid": [1, 0, -1]}, "charge_transition_levels": [{"transition": "(+1/0)", "from_the_vacuum_eV": {"HSE06": -5.56, "screened hybrid": -5.55, "r²SCAN+rVV10": -5.47, "rev-vdW-DF2": -5.47, "r²SCAN+rVV10 with spin–orbit coupling": -5.44}, "above_the_valence_band_eV": {"HSE06": 0.03, "screened hybrid": 0.29, "r²SCAN+rVV10": -0.07, "rev-vdW-DF2": -0.05, "r²SCAN+rVV10 with spin–orbit coupling": -0.17}, "below_the_conduction_band_eV": {"HSE06": 1.46, "screened hybrid": 1.66, "r²SCAN+rVV10": 1.18, "rev-vdW-DF2": 1.14, "r²SCAN+rVV10 with spin–orbit coupling": 1.14}}, {"transition": "(0/-1)", "from_the_vacuum_eV": {"HSE06": -4.68, "screened hybrid": -4.69, "r²SCAN+rVV10": -4.65, "rev-vdW-DF2": -4.68, "r²SCAN+rVV10 with spin–orbit coupling": -4.63}, "above_the_valence_band_eV": {"HSE06": 0.91, "screened hybrid": 1.16, "r²SCAN+rVV10": 0.75, "rev-vdW-DF2": 0.74, "r²SCAN+rVV10 with spin–orbit coupling": 0.63}, "below_the_conduction_band_eV": {"HSE06": 0.57, "screened hybrid": 0.79, "r²SCAN+rVV10": 0.37, "rev-vdW-DF2": 0.35, "r²SCAN+rVV10 with spin–orbit coupling": 0.33}}], "agreement_of_the_methods": "HSE06, r²SCAN+rVV10 and rev-vdW-DF2 agree on the sign of the formation energy from the elements, and span 0.62 eV, or 31% of the largest. HSE06, screened hybrid, r²SCAN+rVV10 and rev-vdW-DF2 agree on its charge at mid-gap. From the vacuum, the 4 functionals' (+1/0) levels span 0.09 eV, or 6% of HSE06's gap. From the vacuum, the 4 functionals' (0/-1) levels span 0.04 eV, or 3% of HSE06's gap.", "states": [{"charge": 1, "method": "HSE06", "net_spin_μB": 0, "structure": "One N lies 0.79 Å inwards from a site of Se, with 3 W at 2.00 Å.", "Bader_charges_e": ["N -1.31"], "one_electron_levels_in_the_gap_eV": {"HSE06": ["0.50: empty, 55% on W, 34% on Se, 11% on N"], "r²SCAN+rVV10 with spin–orbit coupling": ["0.17 (×2): empty"]}, "charge_correction_eV": 0.67, "nearest_atoms": ["N 0.00 0.00 0.77", "W 0.00 -1.80 -0.09", "W 1.56 0.90 -0.09", "W -1.56 0.90 -0.09", "Se 0.00 0.00 -1.94", "Se -1.67 2.90 1.56", "Se 1.67 -2.89 1.56", "Se -3.34 0.00 1.56", "Se 3.34 0.00 1.56", "Se 1.67 2.90 1.56", "Se -1.68 -2.89 1.56"]}, {"charge": 0, "method": "HSE06", "net_spin_μB": 1, "structure": "One N lies 0.75 Å inwards from a site of Se, with 3 W at 2.01 Å.", "largest_moments_μB": ["N 0.22", "W 0.09", "W 0.09", "W 0.09", "W 0.09", "W 0.08", "W 0.08"], "Bader_charges_e": ["N -1.31"], "one_electron_levels_in_the_gap_eV": {"HSE06": ["0.21: up, filled, 59% on W, 34% on Se, 8% on N", "0.76: down, empty, 52% on W, 34% on Se, 14% on N"], "r²SCAN+rVV10 with spin–orbit coupling": ["0.12: filled", "0.33: empty"]}, "nearest_atoms": ["N 0.00 0.00 0.81", "W 0.00 -1.80 -0.09", "W 1.56 0.90 -0.09", "W -1.56 0.90 -0.09", "Se 0.00 0.00 -1.93", "Se -1.67 2.88 1.56", "Se 1.66 -2.89 1.56", "Se -3.33 0.00 1.56", "Se 3.33 0.00 1.56", "Se 1.67 2.88 1.56", "Se -1.66 -2.89 1.56"]}, {"charge": -1, "method": "HSE06", "net_spin_μB": 0, "structure": "One N lies 0.70 Å inwards from a site of Se, with 3 W at 2.02 Å.", "Bader_charges_e": ["N -1.34"], "one_electron_levels_in_the_gap_eV": {"HSE06": ["0.44: filled, 55% on W, 33% on Se, 12% on N"], "r²SCAN+rVV10 with spin–orbit coupling": ["0.29 (×2): filled"]}, "charge_correction_eV": 0.7, "nearest_atoms": ["N 0.00 0.00 0.86", "W 0.00 -1.78 -0.09", "W 1.54 0.89 -0.09", "W -1.54 0.89 -0.09", "Se 0.00 0.00 -1.94", "Se -1.67 2.87 1.57", "Se 3.32 0.02 1.57", "Se -3.32 0.02 1.57", "Se -1.64 -2.88 1.57", "Se 1.65 -2.88 1.57", "Se 1.67 2.87 1.57"]}], "run_times": ["r²SCAN+rVV10 single point in our DFT code (48 atoms): 34 s on 4 vCPUs (Intel Xeon).", "r²SCAN+rVV10 rough relaxations of the search, up to eight in turn, in our DFT code, 14 runs (48 atoms): 33 to 1,225 s each on 4 vCPUs (AMD EPYC, Intel Xeon).", "relaxations with a learned potential, and not DFT (48 atoms): 7 s on one shared H100.", "relaxations with the learned potential PET-MAD, and not DFT (48 atoms): 71 s on 16 vCPUs (Intel Xeon).", "r²SCAN+rVV10 single point in our DFT code, 5 runs (108 atoms): 76 to 171 s each on 16 vCPUs (AMD EPYC, Intel Xeon).", "r²SCAN+rVV10 relaxation in our DFT code, 6 runs (108 atoms): 158 to 278 s each on 16 vCPUs (AMD EPYC, Intel Xeon).", "HSE06 single point in our DFT code (108 atoms): 774 s on 16 vCPUs (Intel Xeon).", "HSE06 relaxation in our DFT code, 3 runs (108 atoms): 19 to 24 s each on one H100.", "HSE06 search for a lower electronic state in our DFT code, 3 runs (108 atoms): 59 to 77 s each on one H100.", "r²SCAN+rVV10 search for a lower electronic state in our DFT code, 3 runs (108 atoms): 262 to 1,436 s each on 16 vCPUs (AMD EPYC, Intel Xeon).", "screened hybrid single point in our DFT code (108 atoms): 39 s on one H100.", "screened hybrid single point with a search for a lower electronic state in our DFT code, 3 runs (108 atoms): 66 to 132 s each on one H100.", "rev-vdW-DF2 single point in our DFT code (108 atoms): 129 s on 16 vCPUs (Intel Xeon).", "rev-vdW-DF2 relaxation with a search for a lower electronic state in our DFT code, 3 runs (108 atoms): 93 to 262 s each on 16 vCPUs (AMD EPYC, Intel Xeon).", "r²SCAN+rVV10 spin–orbit single point in our DFT code (108 atoms): 14 s on one H100.", "r²SCAN+rVV10 spin–orbit single point with a search for a lower electronic state in our DFT code, 3 runs (108 atoms): 23 to 51 s each on one H100."]}